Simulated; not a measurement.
{"material": "PdCu₃ on AlN(10-10)", "family": "contacts to nitride semiconductors", "design": {"semiconductor": "AlN", "face": "(10-10)", "contact": "PdCu3"}, "name": "PdCu₃ on AlN(10-10)", "semiconductor": "AlN", "semiconductor_face": "(10-10)", "contact": "PdCu3", "contact_structure": "relaxed from COD 5910109", "contact_space_group": "Pm-3m", "spin": "none, so any magnetic order is left out", "terminating_element": null, "segregated_element": null, "method": "Periodic cells of alternating semiconductor and contact, each with two interfaces and its own orientation of the contact, which takes the strain. The learned potential PET-MAD chose each cell's endings and arrangement. Our DFT code then relaxed all but the semiconductor's middle in r²SCAN (PAW, 480 eV). A barrier joins r²SCAN's Fermi level to the bulk's HSE06 band edges through the electrostatic potential in that middle, with spin–orbit coupling in the valence edge. It and the interface energy are means of the cell's two interfaces. The interface energy is against the bulk semiconductor and the strained contact, whose strain energy is the learned potential's, at the chemical potentials given, which are in the middle of any range that is left free, and against the pure element for any added atoms. That with no reservoir has each cell at the potentials that favour it least, of those that the two crystals allow. A relaxation has settled once its forces are under 0.12 eV/Å and the next step promises under 0.03 eV, or once they are under 0.35 eV/Å and two steps have gained under 0.03 eV.", "check_against_measurements": {"summary": "This method failed its comparison with measurements on such contacts. Against published electron barriers of 13 contacts on GaN and AlN, it was 1.16 eV off (root mean square), though studies of n-type and p-type layers differ by more than that among themselves. Within one study, the difference between two contacts was 1.00 eV off, which is worse than the 0.42 eV of predicting none. AlGaN₂, BN, most compounds and interface energies are unchecked. That comparison came before the search was made to favour stoichiometric faces, and a rerun of most of its cases was still worse than predicting none. The calculated gaps of GaN and AlN are 3.15 and 5.61 eV, against a measured 3.43 (Liu et al., MRS Proceedings) and 6.02 (Physical Review B 82, 075208, 2010). So these values are this method's, and aren't known to be a real contact's.", "properties": {}}, "notes": ["with one cell, the barrier is that of the arrangement found, and another search could give a different one", "every interface is clean and at 0 K; the search lets the outer 3 to 4 Å of each crystal mix, which for a reactive metal can take up most or all of the contact, as that may be only 11 Å thick", "the search is short and can miss the lowest arrangement, and the barriers have no image lowering or band bending", "the k-mesh is shifted to leave out the zone's centre, so states at a band's very edge aren't sampled; a negative barrier means that the Fermi level lies in the band, and its size is rough", "VASP supplied the band edges' small steps from the k-mesh to the true extrema, and the spin–orbit shift", "in choosing the cells, any more or less N than a stoichiometric face has was priced at whichever end of the semiconductor's range of chemical potentials favours it least"], "electron_barrier_eV": 3.26, "hole_barrier_eV": 2.34, "hse06_band_gap_eV": 5.61, "interface_energy_J_per_m2": 2.22, "interface_energy_with_no_reservoir_J_per_m2": 2.22, "values_are": "means over the cells", "cells_without_a_result": 0, "barrier_standard_error_eV": 0.27, "barrier_standard_error_is": "from the 0.27 eV by which such a contact's cells usually scatter", "chemical_potentials_against_the_elements_eV": {"Al": -1.63, "N": -1.63, "Pd": -0.2, "Cu": -0.07}, "cells": [{"contact_face": "(111)", "contact_strains_percent": [3.6, -4.2], "area_angstrom2": 46.3, "formula": "Al54Cu42N54Pd14", "electron_barrier_eV": 3.26, "hole_barrier_eV": 2.34, "interface_energy_J_per_m2": 2.22, "k_mesh": [6, 4, 1], "largest_force_eV_per_angstrom": 0.07, "relaxation_settled": true, "thickest_mixed_layer_angstrom": 0.0, "contact_atoms": 56, "contact_atoms_over_3.6_angstrom_from_the_semiconductors": 40, "structure_from_the_learned_potential": {"lattice_angstrom": [[0.0, 4.974, 0.0], [-9.318, 0.0, 0.0], [-4.555, -0.016, 39.386]], "species": ["Cu", "Cu", "Pd", "Cu", "Cu", "Cu", "Cu", "Pd", "Cu", "Cu", "Cu", "Pd", "Cu", "Pd", "Cu", "Cu", "N", "Al", "N", "Al", "Al", "N", "Al", "Al", "N", "Al", "N", "N", "N", "N", "Al", "Al", "Al", "N", "N", "N", "N", "Al", "Al", "Al", "Al", "N", "Al", "N", "Al", "N", "Al", "N", "Al", "N", "Al", "N", "Al", "N", "Al", "N", "Al", "N", "Al", "N", "Al", "N", "Al", "N", "Al", "N", "Al", "N", "Al", "N", "Al", "N", "Al", "N", "Al", "N", "Al", "N", "Al", "N", "Al", "N", "Al", "N", "Al", "N", "Al", "N", "Al", "N", "Al", "N", "Al", "N", "Al", "N", "Al", "N", "Al", "N", "Al", "Al", "Al", "N", "N", "N", "N", "Al", "Al", "Al", "N", "N", "N", "N", "Al", "N", "Al", "Al", "N", "Al", "Al", "N", "Al", "N", "Cu", "Cu", "Pd", "Cu", "Pd", "Cu", "Cu", "Cu", "Pd", "Cu", "Cu", "Cu", "Cu", "Pd", "Cu", "Cu", "Pd", "Cu", "Cu", "Cu", "Pd", "Cu", "Cu", "Cu", "Pd", "Cu", "Cu", "Cu", "Pd", "Cu", "Cu", "Cu", "Pd", "Cu", "Cu", "Cu", "Pd", "Cu", "Cu", "Cu"], "cartesian_positions_angstrom": [[-2.547, 0.989, -15.519], [-4.941, 4.66, -15.519], [-7.209, 1.007, -15.494], [-0.224, 4.713, -15.463], [-7.179, 3.475, -15.474], [-0.198, 2.228, -15.419], [-4.807, 2.225, -15.393], [-2.482, 3.455, -15.336], [-3.546, 4.909, -13.554], [-8.056, 4.721, -13.453], [-5.722, 1.024, -13.425], [-1.145, 0.904, -13.353], [-8.073, 2.174, -13.285], [-5.804, 3.496, -13.26], [-0.878, 3.388, -13.167], [-3.342, 2.388, -13.067], [-0.015, 3.109, -11.252], [-0.013, 4.982, -11.174], [-3.113, 3.097, -11.184], [-3.094, 4.962, -11.149], [-6.204, 4.966, -11.12], [-6.204, 3.118, -11.13], [-7.778, 2.516, -10.36], [-1.558, 2.504, -10.343], [-7.777, 0.623, -10.332], [-4.653, 2.504, -10.315], [-1.552, 0.616, -10.301], [-4.647, 0.617, -10.298], [-7.774, 3.09, -8.546], [-1.55, 3.087, -8.534], [-7.771, 4.984, -8.507], [-1.552, 4.979, -8.491], [-4.655, 4.978, -8.49], [-4.657, 3.087, -8.512], [-6.218, 0.602, -7.628], [-9.317, 0.604, -7.622], [-3.103, 0.601, -7.617], [-6.218, 2.504, -7.629], [-9.318, 2.503, -7.627], [-3.103, 2.501, -7.621], [-6.213, 0.014, -5.826], [-6.214, 3.088, -5.835], [-3.105, 0.012, -5.82], [-3.104, 3.088, -5.83], [0.001, 0.013, -5.823], [0.0, 3.088, -5.835], [-7.765, 2.501, -4.931], [-7.765, 0.602, -4.931], [-4.659, 2.501, -4.931], [-4.659, 0.602, -4.931], [-1.553, 2.501, -4.931], [-1.553, 0.602, -4.931], [-4.659, 0.014, -3.138], [-4.659, 3.089, -3.138], [-1.553, 0.014, -3.138], [-1.553, 3.089, -3.138], [-7.765, 0.014, -3.138], [-7.765, 3.089, -3.138], [-6.212, 2.501, -2.242], [-6.212, 0.602, -2.242], [-3.106, 2.501, -2.242], [-3.106, 0.602, -2.242], [0.0, 2.501, -2.242], [0.0, 0.602, -2.242], [-3.106, 0.014, -0.448], [-3.106, 3.089, -0.448], [0.0, 0.014, -0.448], [0.0, 3.089, -0.448], [-6.212, 0.014, -0.448], [-6.212, 3.089, -0.448], [-4.659, 2.501, 0.448], [-4.659, 0.602, 0.448], [-1.553, 2.501, 0.448], [-1.553, 0.602, 0.448], [-7.765, 2.501, 0.448], [-7.765, 0.602, 0.448], [-1.553, 0.014, 2.242], [-1.553, 3.089, 2.242], [-7.765, 0.014, 2.242], [-7.765, 3.089, 2.242], [-4.659, 0.014, 2.242], [-4.659, 3.089, 2.242], [-3.106, 2.501, 3.138], [-3.106, 0.602, 3.138], [0.0, 2.501, 3.138], [0.0, 0.602, 3.138], [-6.212, 2.501, 3.138], [-6.212, 0.602, 3.138], [0.0, 0.014, 4.931], [0.0, 3.089, 4.931], [-6.212, 0.014, 4.931], [-6.212, 3.089, 4.931], [-3.106, 0.014, 4.931], [-3.106, 3.089, 4.931], [-1.554, 2.501, 5.823], [-1.554, 0.602, 5.834], [-7.765, 2.5, 5.82], [-7.767, 0.602, 5.83], [-4.657, 2.501, 5.826], [-4.657, 0.602, 5.835], [-7.767, 4.989, 7.621], [-1.552, 4.992, 7.627], [-4.653, 4.993, 7.629], [-7.767, 3.09, 7.616], [-1.554, 3.092, 7.623], [-4.653, 3.091, 7.628], [-6.214, 0.603, 8.512], [-6.214, 2.494, 8.49], [-0.0, 2.494, 8.491], [-3.1, 2.5, 8.508], [-0.002, 0.603, 8.532], [-3.097, 0.606, 8.545], [-6.223, 3.108, 10.298], [-9.317, 3.106, 10.3], [-6.218, 4.994, 10.317], [-3.096, 3.114, 10.332], [-9.313, 4.994, 10.341], [-3.094, 5.006, 10.361], [-4.668, 0.635, 11.132], [-4.668, 2.483, 11.122], [-7.774, 2.48, 11.147], [-7.76, 0.614, 11.184], [-1.541, 2.5, 11.17], [-1.538, 0.627, 11.244], [-7.572, 4.87, 13.063], [-0.731, 0.898, 13.162], [-5.112, 1.01, 13.26], [-2.855, 4.66, 13.306], [-0.458, 3.392, 13.364], [-5.209, 3.51, 13.423], [-2.863, 2.234, 13.45], [-7.385, 2.414, 13.558], [-8.441, 0.951, 15.335], [-6.116, 4.701, 15.394], [-1.409, 4.702, 15.428], [-1.383, 2.21, 15.464], [-3.745, 0.972, 15.477], [-3.717, 3.477, 15.5], [-5.986, 2.163, 15.518], [-8.379, 3.458, 15.531], [-2.237, 0.968, 17.569], [-4.548, 2.229, 17.609], [-2.221, 3.456, 17.59], [-4.588, 4.718, 17.574], [-6.877, 3.453, 17.588], [-9.228, 4.702, 17.559], [-6.939, 0.964, 17.543], [-9.216, 2.201, 17.564], [-0.734, 3.459, 19.7], [-3.091, 4.694, 19.683], [-0.752, 0.972, 19.681], [-3.072, 2.208, 19.706], [-5.426, 0.972, 19.692], [-7.738, 2.214, 19.697], [-5.411, 3.459, 19.712], [-7.742, 4.702, 19.691], [-8.599, 0.964, 21.804], [-1.573, 2.23, 21.816], [-8.542, 3.449, 21.845], [-1.616, 4.718, 21.78], [-3.924, 3.453, 21.823], [-6.264, 4.688, 21.825], [-3.942, 0.969, 21.803], [-6.252, 2.215, 21.832]]}, "structure_relaxed_in_r2scan": {"lattice_angstrom": [[0.0, 4.974, 0.0], [-9.318, 0.0, 0.0], [-4.659, 0.03, 39.457]], "species": ["Cu", "Cu", "Pd", "Cu", "Cu", "Cu", "Cu", "Pd", "Cu", "Cu", "Cu", "Pd", "Cu", "Pd", "Cu", "Cu", "N", "Al", "N", "Al", "Al", "N", "Al", "Al", "N", "Al", "N", "N", "N", "N", "Al", "Al", "Al", "N", "N", "N", "N", "Al", "Al", "Al", "Al", "N", "Al", "N", "Al", "N", "Al", "N", "Al", "N", "Al", "N", "Al", "N", "Al", "N", "Al", "N", "Al", "N", "Al", "N", "Al", "N", "Al", "N", "Al", "N", "Al", "N", "Al", "N", "Al", "N", "Al", "N", "Al", "N", "Al", "N", "Al", "N", "Al", "N", "Al", "N", "Al", "N", "Al", "N", "Al", "N", "Al", "N", "Al", "N", "Al", "N", "Al", "N", "Al", "Al", "Al", "N", "N", "N", "N", "Al", "Al", "Al", "N", "N", "N", "N", "Al", "N", "Al", "Al", "N", "Al", "Al", "N", "Al", "N", "Cu", "Cu", "Pd", "Cu", "Pd", "Cu", "Cu", "Cu", "Pd", "Cu", "Cu", "Cu", "Cu", "Pd", "Cu", "Cu", "Pd", "Cu", "Cu", "Cu", "Pd", "Cu", "Cu", "Cu", "Pd", "Cu", "Cu", "Cu", "Pd", "Cu", "Cu", "Cu", "Pd", "Cu", "Cu", "Cu", "Pd", "Cu", "Cu", "Cu"], "cartesian_positions_angstrom": [[-2.488, 0.944, -15.579], [-4.87, 4.597, -15.554], [-7.149, 0.934, -15.587], [-0.15, 4.647, -15.515], [-7.076, 3.403, -15.501], [-0.14, 2.173, -15.473], [-4.729, 2.16, -15.392], [-2.409, 3.412, -15.301], [-3.523, 4.94, -13.59], [-8.012, 4.666, -13.514], [-5.736, 0.957, -13.481], [-1.09, 0.833, -13.413], [-8.0, 2.116, -13.418], [-5.75, 3.435, -13.244], [-0.78, 3.303, -13.116], [-3.279, 2.382, -13.013], [-0.033, 3.141, -11.2], [-0.026, 5.008, -11.189], [-3.118, 3.12, -11.149], [-3.108, 4.982, -11.172], [-6.207, 4.992, -11.138], [-6.211, 3.15, -11.099], [-7.788, 2.537, -10.363], [-1.57, 2.517, -10.332], [-7.785, 0.643, -10.33], [-4.661, 2.52, -10.314], [-1.565, 0.63, -10.292], [-4.654, 0.634, -10.289], [-7.779, 3.099, -8.534], [-1.556, 3.096, -8.515], [-7.776, 4.994, -8.521], [-1.558, 4.988, -8.502], [-4.661, 4.99, -8.5], [-4.661, 3.098, -8.498], [-6.224, 0.609, -7.626], [-9.321, 0.609, -7.621], [-3.108, 0.608, -7.612], [-6.223, 2.511, -7.632], [-9.322, 2.509, -7.628], [-3.108, 2.507, -7.62], [-6.214, 0.016, -5.831], [-6.215, 3.09, -5.83], [-3.106, 0.014, -5.824], [-3.105, 3.091, -5.822], [0.0, 0.015, -5.828], [-0.0, 3.09, -5.828], [-7.765, 2.501, -4.931], [-7.765, 0.602, -4.931], [-4.659, 2.501, -4.931], [-4.659, 0.602, -4.931], [-1.553, 2.501, -4.931], [-1.553, 0.602, -4.931], [-4.659, 0.014, -3.138], [-4.659, 3.089, -3.138], [-1.553, 0.014, -3.138], [-1.553, 3.089, -3.138], [-7.765, 0.014, -3.138], [-7.765, 3.089, -3.138], [-6.212, 2.501, -2.242], [-6.212, 0.602, -2.242], [-3.106, 2.501, -2.242], [-3.106, 0.602, -2.242], [0.0, 2.501, -2.242], [0.0, 0.602, -2.242], [-3.106, 0.014, -0.448], [-3.106, 3.089, -0.448], [0.0, 0.014, -0.448], [0.0, 3.089, -0.448], [-6.212, 0.014, -0.448], [-6.212, 3.089, -0.448], [-4.659, 2.501, 0.448], [-4.659, 0.602, 0.448], [-1.553, 2.501, 0.448], [-1.553, 0.602, 0.448], [-7.765, 2.501, 0.448], [-7.765, 0.602, 0.448], [-1.553, 0.014, 2.242], [-1.553, 3.089, 2.242], [-7.765, 0.014, 2.242], [-7.765, 3.089, 2.242], [-4.659, 0.014, 2.242], [-4.659, 3.089, 2.242], [-3.106, 2.501, 3.138], [-3.106, 0.602, 3.138], [0.0, 2.501, 3.138], [0.0, 0.602, 3.138], [-6.212, 2.501, 3.138], [-6.212, 0.602, 3.138], [0.0, 0.014, 4.931], [0.0, 3.089, 4.931], [-6.212, 0.014, 4.931], [-6.212, 3.089, 4.931], [-3.106, 0.014, 4.931], [-3.106, 3.089, 4.931], [-1.553, 2.502, 5.828], [-1.553, 0.604, 5.827], [-7.765, 2.501, 5.823], [-7.766, 0.604, 5.821], [-4.656, 2.503, 5.83], [-4.656, 0.604, 5.828], [-7.762, 4.995, 7.618], [-1.548, 4.997, 7.627], [-4.648, 4.999, 7.631], [-7.762, 3.096, 7.611], [-1.55, 3.098, 7.62], [-4.647, 3.098, 7.625], [-6.209, 0.613, 8.496], [-6.21, 2.505, 8.498], [0.005, 2.503, 8.5], [-3.095, 2.51, 8.519], [0.004, 0.611, 8.513], [-3.091, 0.615, 8.531], [-6.216, 3.124, 10.286], [-9.306, 3.121, 10.289], [-6.21, 5.01, 10.312], [-3.086, 3.134, 10.327], [-9.301, 5.008, 10.33], [-3.083, 5.028, 10.361], [-4.66, 0.668, 11.097], [-4.664, 2.509, 11.135], [-7.762, 2.499, 11.168], [-7.752, 0.637, 11.145], [-1.528, 2.526, 11.184], [-1.521, 0.659, 11.196], [-7.598, 4.877, 13.011], [-0.784, 0.828, 13.113], [-5.13, 0.962, 13.24], [-2.882, 4.616, 13.414], [-0.473, 3.332, 13.406], [-5.148, 3.457, 13.474], [-2.87, 2.194, 13.506], [-7.36, 2.462, 13.584], [-8.47, 0.94, 15.296], [-6.149, 4.664, 15.386], [-1.421, 4.674, 15.467], [-1.412, 2.175, 15.506], [-3.801, 0.932, 15.496], [-3.73, 3.437, 15.579], [-6.008, 2.127, 15.547], [-8.389, 3.446, 15.571], [-2.279, 0.943, 17.588], [-4.572, 2.21, 17.656], [-2.218, 3.432, 17.644], [-4.63, 4.704, 17.609], [-6.893, 3.424, 17.62], [-9.246, 4.691, 17.581], [-6.985, 0.935, 17.535], [-9.236, 2.182, 17.582], [-0.737, 3.449, 19.744], [-3.119, 4.673, 19.707], [-0.778, 0.96, 19.687], [-3.09, 2.187, 19.742], [-5.473, 0.961, 19.705], [-7.765, 2.198, 19.731], [-5.431, 3.446, 19.761], [-7.762, 4.685, 19.718], [-8.636, 0.944, 21.828], [-1.581, 2.225, 21.841], [-8.545, 3.428, 21.914], [-1.64, 4.704, 21.794], [-3.932, 3.437, 21.862], [-6.294, 4.676, 21.868], [-3.994, 0.953, 21.803], [-6.283, 2.211, 21.868]]}}], "run_times": ["structure search with the learned potential PET-MAD (164 atoms): 769 s on 16 vCPUs (Intel Xeon).", "r²SCAN relaxation in our DFT code (164 atoms): 417 s on 16 vCPUs (AMD EPYC).", "r²SCAN single point in our DFT code (164 atoms): 1,399 s on 16 vCPUs (AMD EPYC)."]}